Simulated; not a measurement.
{"formula": "MoS2", "space_group": "P6_3/mmc", "property": "a dopant's or impurity's charge states, levels and formation energy", "of": {"defect": "interstitial H"}, "series": ["Guests between the atoms in MoS2 (P6_3/mmc)", "H between the atoms in different crystals"], "results": {"r²SCAN+rVV10": {"method": {"name": "r²SCAN+rVV10 supercell at one k-point, searched from several starting structures in PBEsol, corrected for its size, and set against HSE06's band edges, with the energies of the states that are stable or nearly so from a larger supercell of 114 atoms at four k-points", "program": "VASP 6.6.1 for the supercells and the alignment of the band edges, and our DFT code for the host's permittivities, gap in HSE06 and competing phases, with our own scripts for the search, the relaxations and the size correction", "known_error": "As it's run here, this method wasn't tested against measurement for this sort of defect. Formation energies were checked only for 8 interstitial 3d metals in Si, and were 0.43 eV (16%) from measured ones on average, and mostly too low.", "formation_energies": "They are VASP's, all shifted by under 0.01 eV, which is our DFT code's difference from it on single points at a charge of +1, each with its own elements. That is because VASP's PAW files here are lighter."}, "values": {"host_band_gap_in_HSE06_eV": 1.48, "stable_charges": [1, 0], "further_charges_may_be_stable": true, "transition_levels": [{"charges": "+1/0", "above_valence_band_eV": 0.97, "below_conduction_band_eV": 0.51}], "formation_energy_with_fermi_level_at_valence_band_top_eV": {"+1": 1.3, "0": 2.26}, "formation_energy_with_fermi_level_in_mid_gap_eV": 2.04, "growth_for_these_energies": {"favours_the_defect": "most", "chemical_potentials_from_elements_at_0_K_eV": {"H": -0.71}, "in_equilibrium_with": ["H₂ gas at 1000 K and 1 bar"]}, "unpaired_electrons": {"+1": 0, "0": 1}, "capture_of_a_carrier": {"check_of_the_relaxation_energy": {"method": "r²SCAN+rVV10 in VASP, on its own structures, corrected for each cell's size", "in_the_first_supercell_at_one_k_point_eV": 0.54, "in_114_atoms_with_four_k_points_eV": 0.6}, "charge_before": 0, "captures": "hole", "zero_phonon_line_eV": 0.97, "relaxation_energy_eV": 0.54, "classical_barrier_to_nonradiative_capture_eV": 0.08, "emission_peak_if_radiative_eV": null, "emission_width_at_300_K_eV": null}}, "bader_charges": {"method": "Bader's partition of r²SCAN+rVV10's density in our DFT code, on VASP's structures and spins, in units of e. They are usually much smaller than formal charges.", "by_the_cell's_charge": {"+1": {"guest": 0.16, "nearest_neighbours": [{"element": "S", "count": 1, "mean_charge": -0.5, "in_the_perfect_crystal": -0.66}]}, "0": {"guest": 0.05, "nearest_neighbours": [{"element": "S", "count": 1, "mean_charge": -0.48, "in_the_perfect_crystal": -0.66}]}, "−1": {"guest": -0.03, "nearest_neighbours": [{"element": "S", "count": 1, "mean_charge": -0.46, "in_the_perfect_crystal": -0.66}]}}}, "second_code": {"method": "Our DFT code repeated the stable states in r²SCAN+rVV10 as single points on VASP's structures and spins, with its own PAW files and its own energies of the elements. It then searched each for a lower electronic state, with the spin free and the atoms held. The structures, the band edges, any change in a larger supercell and any hydrogen-like estimate are taken from the first calculation, so those aren't checked.", "levels_above_valence_band": {"(+1/0)": {"VASP_eV": 0.97, "dft_eV": 0.97, "difference_as_percent_of_the_gap": 0.3}}, "formation_energy_from_the_elements_in_mid_gap": {"VASP_eV": 1.33, "dft_eV": 1.33, "difference_as_percent": -0.2}, "search_by_charge": {"+1": "It found no state more than 0.05 eV lower.", "0": "It found no state more than 0.05 eV lower.", "−1": "It found no state more than 0.05 eV lower."}}, "g0w0": {"method": "Our DFT code ran G₀W₀ from r²SCAN, without spin–orbit coupling, on the host's own cell, with a k-mesh of 5×5×2, and on the defect's closed shells, with the supercell's 54 sites and one k-point. A closed shell's quasiparticle gives the level with the atoms held, and our own code corrects that for the cell's size, taking its charge as a point. It also adds the change that treating the layers as dielectric slabs makes to r²SCAN+rVV10's level in that cell. VASP's energy of the relaxation that follows is added where an electron leaves, and subtracted where one arrives. A level that takes several electrons at once is the mean of its steps. These levels weren't converged in the cell's size or checked against measurements, and a d or f level can depend strongly on the functional from which G₀W₀ starts.", "host's_gap_eV": 1.41, "levels": {"(+1/0)": {"r²SCAN+rVV10's_level_as_percent_of_HSE06's_gap": 65, "G₀W₀'s_level_above_its_valence_band_eV": 0.92, "as_percent_of_its_gap": 65, "steps": [{"from_charge": 1, "to_charge": 0, "G₀W₀'s_level_with_the_atoms_held_eV": 1.26, "r²SCAN+rVV10's_relaxation_energy_eV": 0.35}]}}}}, "HSE06": {"method": {"name": "HSE06 supercell at one k-point, with the atoms relaxed from where r²SCAN+rVV10 left them after a search in PBEsol, and also from where the other hybrid did, and corrected for its size, with r²SCAN+rVV10's changes of energy in a larger supercell of 114 atoms at four k-points", "program": "Our DFT code, after the semilocal runs in VASP 6.6.1, with our own scripts for the search, the relaxations and the size correction", "known_error": "As it's run here, this method wasn't tested against measurement for this sort of defect."}, "values": {"host_band_gap_eV": 1.35, "stable_charges": [1, 0, -1], "transition_levels": [{"charges": "+1/0", "above_valence_band_eV": 0.93, "below_conduction_band_eV": 0.42}, {"charges": "0/-1", "above_valence_band_eV": 1.1, "below_conduction_band_eV": 0.25}], "capture_of_a_carrier": {"check_of_the_relaxation_energy": {"method": "r²SCAN+rVV10 in VASP, on its own structures, corrected for each cell's size", "in_the_first_supercell_at_one_k_point_eV": 0.54, "in_114_atoms_with_four_k_points_eV": 0.6}, "charge_before": 0, "captures": "hole", "zero_phonon_line_eV": 0.93, "relaxation_energy_eV": 0.67, "classical_barrier_to_nonradiative_capture_eV": 0.03, "emission_peak_if_radiative_eV": null, "emission_width_at_300_K_eV": null}}}, "DD-RSH-CAM": {"method": {"name": "DD-RSH-CAM supercell at one k-point, with the atoms relaxed from where r²SCAN+rVV10 left them after a search in PBEsol, and also from where the other hybrid did, and corrected for its size, with r²SCAN+rVV10's changes of energy in a larger supercell of 114 atoms at four k-points", "program": "Our DFT code, after the semilocal runs in VASP 6.6.1, with our own scripts for the search, the relaxations and the size correction", "known_error": "As it's run here, this method wasn't tested against measurement for this sort of defect."}, "values": {"host_band_gap_eV": 1.38, "stable_charges": [1, 0, -1], "transition_levels": [{"charges": "+1/0", "above_valence_band_eV": 0.91, "below_conduction_band_eV": 0.46}, {"charges": "0/-1", "above_valence_band_eV": 1.1, "below_conduction_band_eV": 0.28}], "capture_of_a_carrier": {"check_of_the_relaxation_energy": {"method": "r²SCAN+rVV10 in VASP, on its own structures, corrected for each cell's size", "in_the_first_supercell_at_one_k_point_eV": 0.54, "in_114_atoms_with_four_k_points_eV": 0.6}, "charge_before": 0, "captures": "hole", "zero_phonon_line_eV": 0.91, "relaxation_energy_eV": 0.66, "classical_barrier_to_nonradiative_capture_eV": 0.02, "emission_peak_if_radiative_eV": null, "emission_width_at_300_K_eV": null}}}}, "formation_energy_from_the_elements_in_mid_gap": {"about": "The guest comes from its element at 0 K, and any atom that it replaces returns to its own, so no compound limits their chemical potentials. The Fermi level is in the middle of HSE06's gap, and each method has its own lowest charge there. The elements have r²SCAN's structures and magnetic orders in each method, but for weak moments and moves worth under 0.05 eV, and any change that r²SCAN found in a larger supercell is added in each, except as the notes on HSE06 say. Unless it's noted otherwise, the r²SCAN and rev-vdW-DF2 values are VASP's, shifted by our DFT code's difference from it on single points in r²SCAN. The HSE06 value comes from the same code and supercells as its levels, with no dispersion forces. The rev-vdW-DF2 value comes from single points in VASP on r²SCAN's structures and spins, at each charge within 0.5 eV of the lowest in r²SCAN. HSE06's and rev-vdW-DF2's formation energies haven't been checked against measurements.", "r²SCAN+rVV10": {"program": "VASP, shifted towards our DFT code", "charge": 1, "energy_eV": 1.33}, "HSE06": {"program": "our DFT code", "charge": 1, "energy_eV": 1.34, "by_charge_with_fermi_level_at_valence_band_top_eV": {"+1": 0.67, "0": 1.6, "−1": 2.7}}, "rev-vdW-DF2": {"program": "VASP, shifted towards our DFT code", "charge": 1, "energy_eV": 1.39}, "agreement": {"on_the_sign": "they agree", "spread_eV": 0.06, "spread_as_percent_of_the_mean_size": 4}}, "explaining_quantities": {"about": "These are for the first supercell, and the charges that came out stable, except those whose energy is only an estimate. Each functional relaxes from the last one's structure, and stops once it's predicted to gain under 8 meV more (16 in r²SCAN, after its first step), so distances may be a few hundredths of an Å off its own minimum, or still the last one's. One k-point can split bonds that should be equal, by as much as 6% for a soft centre in a narrow gap, and so a splitting of that size doesn't show a real distortion. A guest's move off its site may be false too. Orbitals are Kohn–Sham ones at the supercell's one k-point, which misses the band edges, and count from that functional's own valence-band top with no correction for the cell's charge, so they aren't transition levels. The nearest atoms needn't all be bonded.", "host_band_edges_on_r²SCAN+rVV10's_structure_with_the_mean_potentials_aligned": {"r²SCAN+rVV10": {"valence_band_top_eV": 0.0, "conduction_band_bottom_eV": 1.02}, "HSE06": {"valence_band_top_eV": -0.29, "conduction_band_bottom_eV": 1.19}}, "host_static_permittivity_in_r²SCAN_principal_values": [5.8, 14.8, 14.8], "r²SCAN+rVV10": {"moments_and_shares": "within VASP's atomic spheres", "by_charge": {"+1": {"no_atom_moved_in_this_functional": true, "nearest_atoms_Å": {"S": [1.39, 2.58, 2.58, 2.6]}, "largest_move_of_a_host_atom_Å": 0.1, "the_cell's_moment_μB": 0, "highest_filled_orbital": {"eV": -0.31, "percent_on_the_guest": 0}, "lowest_empty_orbital": {"eV": 1.08, "percent_on_the_guest": 2}}, "0": {"nearest_atoms_Å": {"S": [1.4, 2.56, 2.57, 2.59]}, "largest_move_of_a_host_atom_Å": 0.14, "the_cell's_moment_μB": 1, "moment_on_the_guest_μB": 0.07, "highest_filled_orbital": {"eV": 0.25, "percent_on_the_guest": 6}, "lowest_empty_orbital": {"eV": 0.96, "percent_on_the_guest": 4}}, "-1": {"is_settled": false, "nearest_atoms_Å": {"S": [1.43, 2.39, 2.44, 2.63]}, "largest_move_of_a_host_atom_Å": 0.27, "the_cell's_moment_μB": 0, "highest_filled_orbital": {"eV": 0.68, "percent_on_the_guest": 5}, "lowest_empty_orbital": {"eV": 1.23, "percent_on_the_guest": 0}}}}, "HSE06": {"moments_and_shares": "Hirshfeld's and Voronoi's, in our DFT code", "by_charge": {"+1": {"nearest_atoms_Å": {"S": [1.36, 2.62, 2.63, 2.64]}, "largest_move_of_a_host_atom_Å": 0.1, "the_cell's_moment_μB": 0, "highest_filled_orbital": {"eV": -0.34, "percent_on_the_guest": 0}, "lowest_empty_orbital": {"eV": 1.5, "percent_on_the_guest": 1}}, "0": {"nearest_atoms_Å": {"S": [1.37, 2.57, 2.6, 2.6]}, "largest_move_of_a_host_atom_Å": 0.15, "the_cell's_moment_μB": 1, "moment_on_the_guest_μB": 0.07, "highest_filled_orbital": {"eV": 0.07, "percent_on_the_guest": 9}, "lowest_empty_orbital": {"eV": 1.47, "percent_on_the_guest": 8}}, "-1": {"nearest_atoms_Å": {"S": [1.41, 2.37, 2.41, 2.69]}, "largest_move_of_a_host_atom_Å": 0.28, "the_cell's_moment_μB": 0, "highest_filled_orbital": {"eV": 0.72, "percent_on_the_guest": 8}, "lowest_empty_orbital": {"eV": 1.57, "percent_on_the_guest": 0}}}}, "DD-RSH-CAM": {"moments_and_shares": "Hirshfeld's and Voronoi's, in our DFT code", "by_charge": {"+1": {"nearest_atoms_Å": {"S": [1.37, 2.63, 2.63, 2.64]}, "largest_move_of_a_host_atom_Å": 0.1, "the_cell's_moment_μB": 0, "highest_filled_orbital": {"eV": -0.32, "percent_on_the_guest": 0}, "lowest_empty_orbital": {"eV": 1.51, "percent_on_the_guest": 2}}, "0": {"nearest_atoms_Å": {"S": [1.37, 2.58, 2.6, 2.6]}, "largest_move_of_a_host_atom_Å": 0.15, "the_cell's_moment_μB": 1, "moment_on_the_guest_μB": 0.07, "highest_filled_orbital": {"eV": 0.04, "percent_on_the_guest": 9}, "lowest_empty_orbital": {"eV": 1.46, "percent_on_the_guest": 8}}, "-1": {"no_atom_moved_in_this_functional": true, "nearest_atoms_Å": {"S": [1.41, 2.37, 2.41, 2.7]}, "largest_move_of_a_host_atom_Å": 0.28, "the_cell's_moment_μB": 0, "highest_filled_orbital": {"eV": 0.7, "percent_on_the_guest": 8}, "lowest_empty_orbital": {"eV": 1.59, "percent_on_the_guest": 0}}}}}, "structure": {"host": {"relaxed_in": "r²SCAN+rVV10", "relaxed_by": "our DFT code", "cell": {"a": 3.173, "c": 12.436}, "sites": [["Mo", "2c", "1/3", "2/3", 0.25], ["S", "4f", "1/3", "2/3", 0.6249]], "starting_structure": "a measured one from the Crystallography Open Database"}, "defect_in_r²SCAN+rVV10": {"supercell_vectors_Å": [[9.52, 0.0, 0.0], [4.76, 8.244, 0.0], [0.0, 0.0, 12.436]], "the_16_nearest_atoms_from_the_guest_by_charge_Å": {"+1": [["S", 0.0, 0.01, 1.39], ["S", 1.58, -0.9, -1.82], ["S", -1.59, -0.9, -1.83], ["S", 0.0, 1.85, -1.83], ["Mo", -0.01, 0.01, -3.38], ["Mo", -1.62, -0.92, 2.83], ["Mo", 1.63, -0.92, 2.83], ["Mo", 0.0, 1.9, 2.83], ["S", 1.59, -2.75, 1.27], ["S", -1.6, -2.75, 1.28], ["S", 3.18, 0.02, 1.28], ["S", -3.19, 0.02, 1.28], ["S", 1.59, 2.78, 1.28], ["S", -1.6, 2.78, 1.27], ["S", 0.0, -3.65, -1.82], ["S", 3.17, 1.85, -1.82]], "0": [["S", 0.02, -0.96, 1.01], ["S", -1.57, -0.15, -2.02], ["S", -1.57, 1.7, 1.11], ["S", 1.61, -0.15, -2.02], ["S", 1.62, 1.71, 1.11], ["Mo", -1.57, -0.14, 2.64], ["Mo", 1.61, -0.14, 2.64], ["S", 0.02, 2.59, -2.01], ["S", -3.16, -1.07, 1.1], ["S", 0.02, -2.9, -2.01], ["S", 3.2, -1.07, 1.1], ["Mo", 0.02, 2.6, 2.67], ["Mo", 0.02, -1.07, -3.57], ["Mo", 0.02, -2.94, 2.73], ["Mo", -1.56, 1.68, -3.57], ["Mo", 1.61, 1.68, -3.57]], "-1, not settled": [["S", 0.02, -1.14, 0.86], ["S", -1.57, 1.45, 1.07], ["S", 1.63, 1.46, 1.08], ["S", -1.57, -0.42, -2.07], ["S", 1.62, -0.42, -2.07], ["Mo", -1.55, -0.41, 2.58], ["Mo", 1.59, -0.41, 2.58], ["S", 0.02, 2.32, -2.05], ["Mo", 0.03, 2.34, 2.63], ["S", -3.16, -1.34, 1.07], ["S", 3.2, -1.35, 1.07], ["S", 0.02, -3.17, -2.06], ["Mo", 0.03, -1.33, -3.62], ["Mo", -1.56, 1.42, -3.61], ["Mo", 1.61, 1.42, -3.62], ["Mo", 0.03, -3.21, 2.76]]}}}, "notes": {"on all the methods": ["Charges from +1 to −1 were calculated, in a supercell of 54 atoms whose images lie 9.5 Å apart. There, at one mean-value k-point, away from Γ, VASP relaxed 55 defect structures with PBEsol, and then, with r²SCAN+rVV10, the best at each charge that the defect held. A relaxation stops, often at its first step in the second functional, once it is predicted to gain under 4 meV more in the first or 8 meV in the second (16 after its first step), and that gain is counted. One that runs out of steps may have up to 50 meV left. The size correction (after Kumagai and Oba) uses a static permittivity of 5.8 to 14.8 by axis. That correction takes the crystal as uniform, and served for the search's comparisons of sites, structures and spins in PBEsol and r²SCAN+rVV10, and for relaxation energies. For the formation energies and levels it was then replaced, in each functional and supercell, by a like correction for a Gaussian charge in a stack of dielectric slabs, one for each layer, with 0.7 Å of vacuum between them and the same overall permittivities. That includes a dipole across the nearest gap between layers, whose size was matched to the far atoms' potentials. None of the tests against measurements used the slabs. Of the structures in PBEsol, 36 began from random places, at charges of +1, 0 and −1. Where PBEsol left other forms near the best there, the lowest few were relaxed in r²SCAN+rVV10 too. Last, six in PBEsol began from the best structure of a nearby charge. That stage found no clearly lower state that is counted. Since the first supercell's size can decide between close structures, one more of them, at a charge of −1, was relaxed in r²SCAN+rVV10 in a larger one too. No clearly lower state came of that.", "Each layer's mean position in its plane was held, since in a supercell one defect can make whole layers slide, as it couldn't in a large crystal.", "Only the nearest neighbours are listed, so longer bonds may be left out.", "Every value leaves out spin–orbit coupling, which in r²SCAN+rVV10 hardly changes the host's gap.", "The host was relaxed with its symmetry kept. On a coarser k-mesh that both codes took, VASP's gap with the supercell's PAW files differs from our DFT code's in HSE06 by +0.013 eV (+0.9%), and in DD-RSH-CAM by +0.011 eV (+0.7%).", "DD-RSH-CAM's share of exact exchange comes from the electronic permittivity in r²SCAN, and wasn't made self-consistent. Fitted to the screening in the random-phase approximation on r²SCAN's bands, its inverse range is 1.39 Å⁻¹.", "The search can still miss a lower structure. In 91 settled defects of a random sample, twelve further random starting structures at each charge that they held lowered the least energy at some Fermi level by over 0.1 eV in 11, in r²SCAN's first supercell. The median of those falls was 0.4 eV (17% of the gap), and the largest 1.9 eV. Counting unstable charges too, 27 of 424 states fell by over 0.1 eV. This record's values include no such further random structures.", "To scale any error here, 0.1 eV is 6.8% of this crystal's gap in HSE06. The tests and other runs of ours that the methods' notes cite mostly used earlier builds of the programs."], "on r²SCAN+rVV10": ["Aligned by the mean electrostatic potential, HSE06's valence-band top lies 0.29 eV below r²SCAN+rVV10's, and its conduction-band bottom 0.17 eV above r²SCAN+rVV10's, whose gap is 1.02 eV with the supercell's settings. Unless it is said below, a deep level stays put while those edges move, so its depth changes by that edge's shift.", "With r²SCAN+rVV10, VASP also relaxed the states that are stable or nearly so in a larger supercell, of 114 atoms whose images lie 13.8 Å apart, and corrected them likewise. That changed their energies by 0.00 eV at +1, +0.01 eV at 0, +0.06 eV at 0 with the electron trapped and −0.44 eV at −1. In that cell they and the perfect crystal were last relaxed with four k-points in place of one, which by itself changed their energies by up to 0.01 eV, except that a state with a trapped or a widely spread carrier kept one, and takes that change from a state without it. The results include those changes, while the structures and the relaxation that follows a capture are the first cell's. Any other charge takes the change of the nearest one that was repeated without a trapped carrier. Counting from the valence-band top, the first cell alone gave (+1/0) at 0.96 eV. Not all of that is settled. A still larger cell might move (0/−1) by up to as much again, either way. For the charge −1 the larger cell seems to have fallen into a lower form. Relaxed again in r²SCAN+rVV10 from HSE06's structure, the first cell reaches a like one, 0.44 eV below its earlier state. So at that charge r²SCAN+rVV10's structure, orbitals and any capture are that form's, as are any single points on it, while its energy is still the larger cell's.", "It isn't clear whether one of its orbitals shifts with a band edge from r²SCAN to HSE06, which leaves its acceptor level (between 1.15 and 1.48 eV above the valence-band top) unsettled.", "At a charge of +1, it has 1 S at 1.39 Å. At a charge of 0, with one unpaired electron and 66% of the atoms' spin on one Mo, it has 1 S at 1.40 Å. At a charge of −1, it has 1 S at 1.43 Å.", "At a charge of 0 the defect can capture a hole from the valence-band top, which frees 0.97 eV. The atoms then move, by 2.0 amu^½ Å in mass-weighted distance, and give 0.54 eV to phonons, so the emission peaks at 0.42 eV. By the forces that set off that motion, the phonons' mean energy is 44 meV, and so the Huang–Rhys factor is 12. That makes the band 0.36 eV wide at half its height in the cold, and 0.44 eV at 300 K. The two states' parabolas cross 0.08 eV up, which is the classical barrier to capture without light. Any error in HSE06's gap passes into these energies. Stiff modes rule the phonons' mean energy, so the Huang–Rhys factor is a lower bound. By these energies so much of what the capture frees goes to phonons that it would hardly give light, so its peak and width are only for information. In our tests of an earlier version of this method in GaN, emission peaks were 0.15 to 0.9 eV too low, or 4 to 26% of its gap.", "The energy at a charge of −1 turns on whether one of its orbitals shifts with a band edge from r²SCAN to HSE06, so neither that nor its levels are settled. Whether a charge more negative than 0 is stable isn't known, since that turns on an energy that this method can't give.", "These numbers aren't settled, and are only for information. With the Fermi level at the valence-band top, the formation energy came out at 3.41 eV at a charge of −1. Counted from the valence-band top, the runs put the level (0/−1) at 1.15 eV.", "H₂ is taken as no richer than at 1000 K and 1 bar, and all else is at 0 K. ", "The chemical potentials rest on energies at 0 K in r²SCAN+rVV10, by our DFT code, of the elements, the host and any competing phases, each relaxed within its symmetry and searched for lower magnetic states in small cells. Those phases were picked from lists of known and predicted crystals by earlier calculations and learned potentials' estimates, so one may have been missed. Unmeasured cells that seem to be only the host with a little of the guest weren't counted."], "on HSE06": ["Our DFT code then relaxed the perfect cell and five of the defect's structures in HSE06, on the same lattice but without dispersion forces. The perfect cell's atoms moved by up to 0.02 Å, which gained 0.14 eV, and the defect's structures were given the same moves beforehand. The valence-band top and the gap of 1.35 eV are HSE06's by our DFT code for the crystal's own cell, whose atoms were relaxed likewise, but on a k-mesh and with its symmetry kept. That narrowed the gap by 0.13 eV.", "At each structure's end our DFT code searched for a lower electronic state, with the net spin free. The atoms were held in that search, so it can miss a state that is lower only once they have moved. For the states that count it found none more than 0.03 eV lower.", "At a charge of −1 the defect was also relaxed from the structure and spin that it has in DD-RSH-CAM, which gave no clearly lower state that it holds tightly.", "With r²SCAN+rVV10, VASP also relaxed the states that are stable or nearly so in a larger supercell, of 114 atoms whose images lie 13.8 Å apart, and corrected them likewise. That changed their energies by 0.00 eV at +1, +0.01 eV at 0 and −0.44 eV at −1. In that cell they and the perfect crystal were last relaxed with four k-points in place of one, which by itself changed their energies by up to 0.01 eV, except that a state with a trapped or a widely spread carrier kept one, and takes that change from a state without it. HSE06 wasn't run in that cell, and its energies at those charges are given the same changes. A still larger cell might move a level by up to as much again, either way. Any other charge takes the change of the nearest one that was repeated without a trapped carrier. Where its own electron is spread and not trapped, that state takes the change of the one without it. An exception is a charge of −1, where HSE06's energy is changed by 0.00 eV instead. There the larger cell seems to have fallen into a lower form that HSE06's cell already has, and whose gain would otherwise count twice. Relaxed in r²SCAN+rVV10 from HSE06's structure, and corrected likewise, the first cell too ends below its earlier energy, by at least the part that is left out.", "As the Fermi level rises through the gap, the defect's charge goes from +1 to 0, then −1. (+1/0) lies 0.93 eV above the valence-band top and 0.42 eV below the conduction-band bottom. (0/−1) lies 1.10 eV above the valence-band top and 0.25 eV below the conduction-band bottom.", "Counting from the valence-band top, the study from r²SCAN+rVV10's energies, in HSE06's gap of 1.48 eV on r²SCAN's structure, has (+1/0) at 0.97 eV; (0/−1) at 1.15 eV. Not all of that study's levels are settled.", "At a charge of +1, it has 1 S at 1.36 Å. At a charge of 0, with one unpaired electron and 59% of the atoms' spin on one Mo, it has 1 S at 1.37 Å. At a charge of −1, it has 1 S at 1.41 Å.", "The defect's own relaxation in HSE06 gained 0.02 eV at +1, 0.02 eV at 0 and 0.52 eV at −1.", "From H₂ gas at 1000 K and 1 bar, whatever else that would form, H⁺ costs 1.38 eV with the Fermi level at the valence-band top.", "At a charge of 0 the defect can capture a hole from the valence-band top, which frees 0.93 eV. The atoms then move, by 2.1 amu^½ Å in mass-weighted distance, and give 0.67 eV to phonons, so the emission peaks at 0.27 eV. By the forces that set off that motion, the phonons' mean energy is 38 meV, and so the Huang–Rhys factor is 18. That makes the band 0.37 eV wide at half its height in the cold, and 0.47 eV at 300 K. The two states' parabolas cross 0.03 eV up, which is the classical barrier to capture without light. Any error in HSE06's gap passes into these energies. Stiff modes rule the phonons' mean energy, so the Huang–Rhys factor is a lower bound. By these energies so much of what the capture frees goes to phonons that it would hardly give light, so its peak and width are only for information. This hybrid's light, as it's calculated here, wasn't checked against measurement.", "The charge 0 is stable by only 0.09 eV, which is within this method's error, so it may not be stable at all."], "on DD-RSH-CAM": ["Our DFT code then relaxed the perfect cell and five of the defect's structures in DD-RSH-CAM, on the same lattice but without dispersion forces. The perfect cell's atoms moved by up to 0.02 Å, which gained 0.14 eV, and the defect's structures were given the same moves beforehand. The valence-band top and the gap of 1.38 eV are DD-RSH-CAM's by our DFT code for the crystal's own cell, whose atoms were relaxed likewise, but on a k-mesh and with its symmetry kept. That narrowed the gap by 0.11 eV. DD-RSH-CAM's share of exact exchange falls from 100% at short range to 8% at long range, which is the inverse of the crystal's electronic permittivity, and is half way between at 0.3 Å. Where a band edge is made of d levels whose shell isn't full, DD-RSH-CAM's gap can be far too wide: by 1 to 3 eV in the monoxides from MnO to NiO (Liu et al., 2020, J. Phys.: Condens. Matter 32, 015502). In our tests it is 0.7 eV too wide in TiO₂, whose shell is empty, and in LiCoO₂, whose cobalt has no moment, it is 6.5 eV where HSE06 gives 4.2.", "At each structure's end our DFT code searched for a lower electronic state, with the net spin free. The atoms were held in that search, so it can miss a state that is lower only once they have moved. For the states that count it found none more than 0.03 eV lower.", "At a charge of −1 the defect was also relaxed from the structure and spin that it has in HSE06, which gave the state that counts, whose gain on relaxing is from there.", "With r²SCAN+rVV10, VASP also relaxed the states that are stable or nearly so in a larger supercell, of 114 atoms whose images lie 13.8 Å apart, and corrected them likewise. That changed their energies by 0.00 eV at +1, +0.01 eV at 0 and −0.44 eV at −1. In that cell they and the perfect crystal were last relaxed with four k-points in place of one, which by itself changed their energies by up to 0.01 eV, except that a state with a trapped or a widely spread carrier kept one, and takes that change from a state without it. DD-RSH-CAM wasn't run in that cell, and its energies at those charges are given the same changes. A still larger cell might move a level by up to as much again, either way. Any other charge takes the change of the nearest one that was repeated without a trapped carrier. Where its own electron is spread and not trapped, that state takes the change of the one without it. An exception is a charge of −1, where DD-RSH-CAM's energy is changed by 0.00 eV instead. There the larger cell seems to have fallen into a lower form that DD-RSH-CAM's cell already has, and whose gain would otherwise count twice. Relaxed in r²SCAN+rVV10 from DD-RSH-CAM's structure, and corrected likewise, the first cell too ends below its earlier energy, by at least the part that is left out.", "As the Fermi level rises through the gap, the defect's charge goes from +1 to 0, then −1. (+1/0) lies 0.91 eV above the valence-band top and 0.46 eV below the conduction-band bottom. (0/−1) lies 1.10 eV above the valence-band top and 0.28 eV below the conduction-band bottom.", "Counting from the valence-band top, the study from r²SCAN+rVV10's energies, in HSE06's gap of 1.5 eV, has (+1/0) at 0.97 eV; (0/−1) at 1.15 eV. That puts (+1/0) 0.51 eV and (0/−1) 0.33 eV below HSE06's conduction-band bottom. Not all of that study's levels are settled.", "At a charge of +1, it has 1 S at 1.37 Å. At a charge of 0, with one unpaired electron and 61% of the atoms' spin on one Mo, it has 1 S at 1.37 Å. At a charge of −1, it has 1 S at 1.41 Å.", "The defect's own relaxation in DD-RSH-CAM gained 0.02 eV at +1, 0.02 eV at 0 and 0.00 eV at −1.", "From H₂ gas at 1000 K and 1 bar, whatever else that would form, H⁺ costs 1.35 eV with the Fermi level at the valence-band top.", "At a charge of 0 the defect can capture a hole from the valence-band top, which frees 0.91 eV. The atoms then move, by 2.2 amu^½ Å in mass-weighted distance, and give 0.66 eV to phonons, so the emission peaks at 0.25 eV. By the forces that set off that motion, the phonons' mean energy is 37 meV, and so the Huang–Rhys factor is 18. That makes the band 0.37 eV wide at half its height in the cold, and 0.47 eV at 300 K. The two states' parabolas cross 0.02 eV up, which is the classical barrier to capture without light. Any error in DD-RSH-CAM's gap passes into these energies. Stiff modes rule the phonons' mean energy, so the Huang–Rhys factor is a lower bound. By these energies so much of what the capture frees goes to phonons that it would hardly give light, so its peak and width are only for information. This hybrid's light, as it's calculated here, wasn't checked against measurement.", "The charge 0 is stable by only 0.10 eV, which is within this method's error, so it may not be stable at all."]}, "run_times": ["HSE06 single point, with a search for lower states, in our DFT code (54 atoms): 14 s on one H200.", "HSE06 relaxation, with a search for lower states, in our DFT code, 4 runs (54 to 55 atoms): 11 to 17 s each on one H200.", "HSE06 band edges of the host in our DFT code, 2 runs (6 atoms): 19 s each on 16 vCPUs (AMD EPYC).", "HSE06 relaxation of the host's own cell in our DFT code (6 atoms): 13 s on 8 vCPUs (AMD EPYC).", "HSE06 relaxation, with a search for lower states, in our DFT code, 2 runs (55 atoms): 620 to 905 s each on 8 vCPUs (AMD EPYC, Intel Xeon).", "DD-RSH-CAM single point, with a search for lower states, in our DFT code (54 atoms): 29 s on one H200.", "DD-RSH-CAM relaxation, with a search for lower states, in our DFT code, 6 runs (54 to 55 atoms): 14 to 31 s each on one H200.", "DD-RSH-CAM band edges of the host in our DFT code, 2 runs (6 atoms): 19 to 24 s each on 16 vCPUs (AMD EPYC).", "DD-RSH-CAM relaxation of the host's own cell in our DFT code (6 atoms): 11 s on 8 vCPUs (AMD EPYC).", "HSE06 single point of a reference in our DFT code (2 atoms): 5 s on 8 vCPUs (AMD EPYC).", "HSE06 single point, with a search for lower states, in our DFT code (55 atoms): 144 s on 8 vCPUs (AMD EPYC).", "DD-RSH-CAM single point of a reference in our DFT code (2 atoms): 22 s on 8 vCPUs (Intel Xeon).", "DD-RSH-CAM single point, with a search for lower states, in our DFT code (55 atoms): 224 s on 8 vCPUs (Intel Xeon).", "DD-RSH-CAM relaxation, with a search for lower states, in our DFT code (55 atoms): 540 s on 8 vCPUs (AMD EPYC).", "r²SCAN+rVV10 single point, with a search for lower states, in our DFT code, 4 runs (54 to 55 atoms): 66 to 130 s each on 8 vCPUs (AMD EPYC, Intel Xeon).", "r²SCAN+rVV10 single point of a reference in our DFT code (2 atoms): 4 s on 8 vCPUs (AMD EPYC).", "G₀W₀ of the host in our DFT code (6 atoms): 8 s on 16 vCPUs (AMD EPYC).", "G₀W₀ of a doped supercell in our DFT code (55 atoms): 48 s on 16 vCPUs (AMD EPYC)."]}